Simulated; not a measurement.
{"formula": "ZrCu2P2", "space_group": "P-3m1", "property": "Seebeck coefficient against doping and temperature", "of": {"carriers": "holes"}, "method": {"name": "Boltzmann equation at a constant relaxation time, on r²SCAN's bands with spin–orbit coupling", "program": "The DFT code and BoltzTraP2 26.3.1", "known_error": "In our tests on six undoped semimetals at 300 K, it had the wrong sign in four, and missed the measured coefficients by 9 to 177 μV/K. In later tests with the DFT code on ScAs and WSi₂, whose bands overlap by over 1 eV, it had the right signs, and missed their small coefficients by up to 7 μV/K. Our only test on a doped crystal whose bands overlap by over 0.1 eV in r²SCAN was Cu₃SbSe₄, which is really a semiconductor, and there it missed measured coefficients by up to 340 μV/K."}, "notes": ["Each mass is that of one parabolic band with as many holes and the same conductivity or Seebeck coefficient. Those are of the holes alone, and count the undoped crystal's own among them.", "The values without an axis are for grains of all orientations side by side.", "While one sign of carrier conducts, the coefficient depends on how the relaxation time changes with energy, and not on its length. The second set of values has scattering in proportion to the density of states, which in doped crystals missed measurements by more, nearly always falling short, and sometimes had the wrong sign. Among undoped semimetals it had the measured sign in CoSi, NbP, NbAs, TaAs and ScAs, but on r²SCAN's bands not in Fe₂VAl.", "Doping only moves the Fermi level in the static crystal's bands, which is crude at 10²¹ per cm³. Phonon drag and polarons are left out, and whether the crystal can be so doped or so heated isn't calculated."], "caution": "Some of these results are doubtful; see the notes after them.", "structure": {"cell": {"a": 3.799, "c": 6.161}, "sites": [["Zr", "1a", 0, 0, 0], ["Cu", "2d", "1/3", "2/3", 0.3614], ["P", "2d", "1/3", "2/3", 0.748]], "relaxed_in": "r²SCAN", "starting_structure": "a calculated one from the Materials Project"}, "values": {"net_doping_per_cm3": [1e+18, 1e+19, 1e+20, 1e+21], "seebeck_coefficient_microvolt_per_K": {"300 K": [-2, -2, -2, 3], "600 K": [-3, -3, -2, 6], "900 K": [-3, -3, -2, 11]}, "seebeck_coefficient_with_scattering_by_density_of_states_microvolt_per_K": {"300 K": [2, 2, 2, 3], "600 K": [7, 7, 6, 7], "900 K": [12, 12, 12, 10]}, "seebeck_coefficient_by_axis_microvolt_per_K": {"a": {"300 K": [4, 4, 5, 10], "600 K": [8, 8, 9, 19], "900 K": [12, 12, 13, 27]}, "c": {"300 K": [-10, -10, -10, -9], "600 K": [-17, -17, -17, -15], "900 K": [-22, -22, -22, -16]}}, "conductivity_over_relaxation_time_1e18_per_ohm_m_s": {"300 K": [150, 150, 150, 150], "600 K": [150, 150, 150, 150], "900 K": [150, 150, 150, 160]}, "conductivity_over_relaxation_time_by_axis_1e18_per_ohm_m_s": {"a": {"300 K": [120, 120, 120, 140], "600 K": [130, 130, 130, 140], "900 K": [130, 130, 130, 150]}, "c": {"300 K": [200, 200, 200, 170], "600 K": [200, 200, 200, 170], "900 K": [200, 200, 200, 180]}}, "undoped_seebeck_coefficient_microvolt_per_K": {"300 K": -2, "600 K": -3, "900 K": -3}, "undoped_seebeck_coefficient_with_scattering_by_density_of_states_microvolt_per_K": {"300 K": 2, "600 K": 7, "900 K": 12}, "undoped_seebeck_coefficient_by_axis_microvolt_per_K": {"a": {"300 K": 4, "600 K": 8, "900 K": 12}, "c": {"300 K": -10, "600 K": -17, "900 K": -22}}, "undoped_conductivity_over_relaxation_time_1e18_per_ohm_m_s": {"300 K": 150, "600 K": 150, "900 K": 150}, "undoped_conductivity_over_relaxation_time_by_axis_1e18_per_ohm_m_s": {"a": {"300 K": 120, "600 K": 130, "900 K": 130}, "c": {"300 K": 200, "600 K": 200, "900 K": 200}}, "undoped_carriers_of_each_sign_per_cm3": {"300 K": 6.9e+20, "600 K": 7.3e+20, "900 K": 7.9e+20}, "fermi_level_below_the_valence_band_top_eV": {"300 K": [0.4, 0.4, 0.41, 0.54], "600 K": [0.4, 0.4, 0.41, 0.54], "900 K": [0.41, 0.41, 0.42, 0.54]}, "conductivity_mass_in_electron_masses": {"300 K": [0.27, 0.27, 0.27, 0.32], "600 K": [0.27, 0.28, 0.28, 0.33], "900 K": [0.29, 0.29, 0.29, 0.34]}, "seebeck_mass_in_electron_masses": {"300 K": [0.6, 0.6, 0.63, 0.77], "600 K": [0.63, 0.63, 0.65, 0.77], "900 K": [0.68, 0.68, 0.69, 0.79]}, "highest_power_factor_over_relaxation_time_1e10_W_per_m_K2_s": {"300 K": 0.11, "600 K": 0.57, "900 K": 1.8}, "doping_at_that_power_factor_per_cm3": {"300 K": 1e+21, "600 K": 1e+21, "900 K": 1e+21}, "seebeck_coefficient_at_that_power_factor_microvolt_per_K": {"300 K": 3, "600 K": 6, "900 K": 11}, "overlap_of_these_bands_eV": 0.76}, "ground_state": {"method": "r²SCAN", "program": "dft", "energy_above_hull_meV_per_atom": 0, "magnetic_order": "none"}, "notes_on_the_results": {"notes": ["The undoped crystal's own electrons and holes change the coefficient by 10 μV/K or more up to 10²¹ per cm³ at 300 K, up to 10²¹ at 600 K and up to 10²¹ at 900 K, and the second set's often at heavier doping and lower temperature too. Those values, of which some even have their sign reversed, hang on the overlap, and on giving electrons and holes the same relaxation time. r²SCAN can close a real gap. HSE06 gives these bands no gap.", "The bands have an overlap of 0.76 eV, against an overlap of 0.77 eV without spin–orbit coupling. A narrow gap or an overlap can change much with the method, and these results with it.", "Within 0.3 eV of their top, the valence bands have maxima at a point near k = (0.02, 0.01, 0.18) (2 valleys), at a point near k = (0.06, 0.05, 0) (6 valleys, 0.11 eV lower) and at Γ (one valley, 0.21 eV lower). Here k is in the reciprocal axes of the conventional cell. Valleys with a barrier of under 15 meV between them count as one.", "BoltzTraP2 interpolated the bands from 629 k-points that symmetry leaves distinct, and misses further points in and around the overlap by about 6 meV.", "If the real crystal has a gap, even HSE06 may leave it too narrow or closed, since the structure was relaxed without one, which can move the bonds that set it.", "The undoped values hang on the overlap, and the coefficient above all on the assumption that electrons and holes have the same relaxation time. At 300, 600 and 900 K the two sets disagree even in its sign, so the bands alone don't settle it.", "The highest power factor is sought among the dopings of 10¹⁷ to 10²¹ per cm³ that give the coefficient the carriers' own sign, and leave the Fermi level within 0.5 eV of the overlap. At 300, 600 and 900 K it is still rising at one of those limits. At 300, 600 and 900 K its coefficient is under 100 μV/K in size, so the carriers' own conduction of heat would leave a poor thermoelectric."]}, "run_times": {"this_property": ["r²SCAN+SOC single point with band energies, 4 runs (5 atoms, 847 k-points): from 9 s (bands at 55 k-points) to 19 s (bands at 281 k-points) on 16 vCPUs (AMD EPYC), summing to 58 s.", "BoltzTraP2, band interpolation and Boltzmann transport (5 atoms, 6 bands, 629 irreducible k-points): 50 s on 4 vCPUs (AMD EPYC).", "BoltzTraP2, band interpolation and search for valleys (5 atoms, 6 bands, 629 irreducible k-points): 41 s on 4 vCPUs (AMD EPYC).", "Together these used 22 vCPU-minutes."]}}